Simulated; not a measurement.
{"material": "amorphous SiO₂/largely crystalline HfO₂ with an oxide layer of 50% Pr and 50% Zr", "family": "dipole layers between amorphous silica and largely crystalline hafnia", "design": {"dopant": "Zr", "codopant": "Pr", "share": 50}, "added_cations_1e14_per_cm2": {"Pr": 3.63, "Zr": 3.63}, "method": "Learned potentials made this structure. NEP89 quenched the two films, and PET-MAD relaxed them, and then, with every mass set to 25 u, melted the middle of the stack at 5000 K, held it at 3200 K for 4.5 ps, cooled it to 1400 K in 9 ps and then to 100 K, and relaxed it. r²SCAN in our DFT code at 500 eV (PAW, Γ point, dipole correction) then relaxed it for up to 12 steps, towards 0.12 eV/Å. Atoms tagged 0 stayed where the potentials put them, and those tagged 2 moved as one body. The undoped stacks' and crystalline oxides' values were calculated beforehand in our DFT code, with the same PAW files. A threshold shift is the vacuum step of a blank, which is the same stack with a layer of HfO₂, less this stack's. The learned potential is poor for open 4f shells, so it melted La in place of Pr, and only the DFT relaxation tells the two apart. There Pr is trivalent, with its 4f electrons held in the core, so their levels are left out of the gap.", "check_against_measurements": "This method missed its check: for six elements, differences between mean shifts were 0.32 V off, where 0.25 was allowed and predicting no change gives 0.44. That supports a large change's direction, and not its size. The other quantities are unchecked. No measured shift was compared for Pr. No measured shift was compared for Zr.", "limits": "There is no silicon channel, gate metal or fixed charge, and the layer was put at the interface by hand. The potentials have no explicit long-range electrostatics. PET-MAD's energies favour large dipoles more than r²SCAN's do, so it probably exaggerates differences between layers. The slab's free faces can set its gap. The melt's height is fixed by an assumed volume for each oxide, which the added thickness mostly repeats.", "note": "This is one small glass. Its step scatters from glass to glass by 0.6 to 1.2 V, depending on the layer, so only the mean of many is a prediction. A state's shares are as our DFT code divides it among the atoms, and another division would give other shares.", "caution": "Some of these results are doubtful; see the notes after them.", "zero_of_the_shifts": "The blank only adds HfO₂ to HfO₂, which should shift nothing, yet its vacuum step lies 0.26 ± 0.05 V from that of the stack with no layer, for an unknown cause. So the zero of these shifts is unsure by about that much, and those from the blank were mostly more negative than the measured ones.", "threshold_shift_of_all_cells_V": {"mean": -0.477, "standard_error": 0.066, "cells": 127, "mean_from_the_stack_with_no_layer": -0.214}, "r2SCAN": {"vacuum_step_hafnia_less_silica_eV": -0.575, "slab_gap_eV": 4.294, "highest_filled_state_shares": {"Si": 0.0, "O": 0.96, "Hf": 0.04, "Pr": 0.0, "Zr": 0.0}, "lowest_empty_state_shares": {"Si": 0.03, "O": 0.36, "Hf": 0.11, "Pr": 0.03, "Zr": 0.47}, "threshold_shift_V": -1.051, "largest_force_left_eV_per_angstrom": 0.114, "dopants": {"Pr": {"effective_coordination_number": 5.11, "oxygen_bond_angstrom": 2.406, "share_of_its_oxygens_on_Si": 0.4, "share_of_its_oxygens_on_Hf": 0.5}, "Zr": {"effective_coordination_number": 5.37, "oxygen_bond_angstrom": 2.087, "share_of_its_oxygens_on_Si": 0.36, "share_of_its_oxygens_on_Hf": 0.55}}, "Si_O_Si_bridges": 39, "oxygens_on_one_Si": 18, "O_O_bonds": 0}, "structure_from_the_learned_potentials": {"cell_angstrom": [10.5, 10.5, 29.0], "elements": "Si Si O O Si O O Si O Si Si Si O O O O Si Si O O O O Si O O O O O Si O Si O O O O O Si O Si O Si O O O O O O O O O Si O Si Si Si Si O Si O O O O O Si Si O O O O O O Si O O O O O O Hf O O O O O Hf O O Hf O Hf O O Hf O O O Hf Hf O Hf Hf O O Hf O O O O Hf Hf O Hf Hf Hf O O O O Hf O O O O O O O Hf O Hf Hf O O Hf O O O O Hf Hf Hf O Hf O O O O O O O O Pr Zr Pr Zr O O O Zr O O O Zr Pr O O Pr", "tags": "1001111011100101110100101010010110101001110001111110100011100001001110101122122121122222211111211212222112122221212111122211111121222121212111221111111111111111111111", "positions_angstrom": [[7.032, 4.575, 12.236], [10.06, 7.42, 6.215], [2.42, 7.739, 7.353], [4.927, 9.449, 12.114], [2.613, 7.034, 10.761], [0.9, 3.567, 9.453], [3.411, 5.85, 11.61], [6.4, 3.985, 6.761], [7.481, 9.555, 12.848], [2.231, 1.729, 11.826], [8.174, 9.376, 16.482], [7.18, 6.887, 5.908], [9.618, 8.591, 7.267], [5.387, 4.214, 12.465], [2.889, 2.609, 8.277], [0.683, 9.67, 9.997], [0.327, 4.863, 10.279], [8.082, 3.856, 9.402], [6.654, 5.325, 5.819], [9.338, 4.881, 9.598], [2.307, 5.9, 5.558], [6.117, 7.909, 5.178], [4.063, 4.344, 11.483], [0.992, 3.598, 6.751], [4.294, 4.172, 9.893], [8.722, 7.001, 5.349], [10.093, 4.174, 19.38], [6.251, 1.048, 8.325], [8.091, 9.01, 7.631], [1.486, 0.396, 16.182], [3.432, 8.661, 8.203], [3.477, 7.84, 9.632], [2.44, 8.242, 11.921], [0.709, 1.144, 8.199], [8.317, 2.179, 9.461], [4.889, 4.062, 7.331], [0.232, 0.209, 15.172], [2.571, 5.163, 8.032], [4.986, 8.916, 5.803], [1.251, 6.27, 10.226], [1.6, 0.195, 9.2], [0.551, 9.898, 13.813], [0.806, 8.001, 5.311], [0.138, 6.085, 6.976], [6.625, 2.439, 6.18], [7.578, 5.939, 18.339], [6.784, 0.623, 10.951], [7.145, 6.167, 12.54], [2.28, 1.185, 10.317], [7.124, 4.197, 10.654], [4.884, 6.016, 16.349], [2.778, 10.134, 8.196], [3.402, 9.433, 12.685], [1.266, 2.675, 8.086], [3.678, 4.028, 8.397], [6.469, 0.862, 6.7], [6.455, 5.741, 15.939], [6.202, 10.494, 12.381], [9.896, 1.652, 14.852], [7.447, 4.266, 7.96], [7.717, 10.283, 6.644], [4.834, 8.659, 7.409], [3.55, 8.438, 5.116], [7.367, 0.806, 9.466], [1.484, 5.181, 6.806], [7.299, 7.582, 7.394], [3.12, 3.11, 12.055], [8.064, 9.821, 9.106], [7.575, 8.174, 15.573], [5.354, 0.035, 5.775], [2.897, 0.491, 12.659], [2.321, 7.546, 5.738], [0.723, 1.961, 12.381], [7.478, 2.52, 18.281], [3.546, 4.252, 23.833], [5.992, 7.746, 23.88], [7.802, 0.618, 20.154], [6.311, 5.994, 22.068], [7.428, 0.746, 22.348], [9.609, 9.739, 15.868], [3.59, 5.991, 21.872], [10.309, 0.812, 20.007], [0.062, 9.5, 18.328], [8.845, 9.494, 21.871], [7.429, 4.245, 22.354], [8.799, 7.747, 23.829], [3.545, 0.747, 23.823], [2.18, 7.743, 22.35], [5.986, 0.742, 23.873], [8.426, 6.055, 16.352], [4.872, 7.693, 20.002], [1.638, 8.001, 16.246], [5.745, 1.026, 17.683], [7.603, 7.827, 20.235], [8.793, 0.748, 23.825], [5.454, 9.467, 18.235], [9.114, 9.498, 19.791], [10.093, 5.994, 23.457], [4.928, 4.31, 20.106], [2.18, 4.246, 22.354], [4.845, 9.492, 23.452], [6.31, 2.496, 22.066], [1.065, 9.495, 22.07], [6.283, 4.214, 18.712], [4.877, 0.924, 19.592], [5.99, 4.241, 23.884], [8.103, 8.764, 17.996], [8.839, 2.5, 21.872], [4.842, 5.993, 23.46], [2.176, 0.746, 22.352], [3.59, 2.502, 21.874], [9.135, 5.879, 19.727], [7.431, 7.744, 22.354], [3.591, 2.61, 19.701], [1.061, 5.994, 22.063], [9.988, 1.95, 17.748], [3.23, 8.937, 14.201], [2.381, 7.759, 20.16], [9.007, 2.362, 19.713], [8.797, 4.252, 23.83], [3.593, 9.492, 21.868], [1.06, 2.495, 22.063], [2.447, 0.717, 20.174], [6.508, 2.554, 15.931], [2.428, 4.28, 20.264], [10.185, 7.594, 19.937], [1.159, 0.723, 18.433], [4.397, 0.56, 16.269], [10.092, 9.494, 23.459], [3.561, 5.96, 19.763], [0.742, 7.742, 23.88], [0.736, 0.746, 23.881], [4.842, 2.495, 23.459], [4.866, 2.889, 18.011], [0.74, 4.242, 23.88], [7.67, 4.212, 20.246], [3.549, 7.745, 23.822], [3.93, 9.593, 19.788], [10.091, 2.495, 23.457], [6.33, 7.711, 18.682], [8.145, 3.778, 13.114], [3.318, 9.248, 16.2], [6.316, 9.493, 22.06], [8.839, 5.996, 21.871], [5.755, 1.162, 13.35], [9.715, 7.97, 12.518], [10.062, 6.361, 17.639], [0.847, 4.478, 14.686], [0.183, 4.621, 11.864], [2.21, 2.465, 18.202], [4.687, 2.638, 14.767], [8.044, 7.645, 13.486], [1.036, 7.293, 14.153], [1.131, 7.738, 18.379], [5.056, 5.909, 18.074], [4.516, 7.614, 16.304], [9.352, 6.559, 14.661], [8.442, 2.253, 16.344], [3.95, 4.895, 15.708], [2.268, 6.006, 18.204], [9.01, 4.167, 16.215], [10.228, 3.517, 13.467], [9.899, 10.097, 11.801], [2.666, 9.514, 18.19], [7.433, 0.303, 16.62], [0.989, 4.251, 17.267]]}, "structure_after_r2SCAN": {"cell_angstrom": [10.5, 10.5, 29.0], "elements": "Si Si O O Si O O Si O Si Si Si O O O O Si Si O O O O Si O O O O O Si O Si O O O O O Si O Si O Si O O O O O O O O O Si O Si Si Si Si O Si O O O O O Si Si O O O O O O Si O O O O O O Hf O O O O O Hf O O Hf O Hf O O Hf O O O Hf Hf O Hf Hf O O Hf O O O O Hf Hf O Hf Hf Hf O O O O Hf O O O O O O O Hf O Hf Hf O O Hf O O O O Hf Hf Hf O Hf O O O O O O O O Pr Zr Pr Zr O O O Zr O O O Zr Pr O O Pr", "tags": "1001111011100101110100101010010110101001110001111110100011100001001110101122122121122222211111211212222112122221212111122211111121222121212111221111111111111111111111", "positions_angstrom": [[6.795, 4.265, 12.066], [10.06, 7.42, 6.215], [2.42, 7.739, 7.353], [4.738, 9.455, 11.827], [2.547, 6.952, 10.656], [0.847, 3.544, 9.441], [3.251, 5.779, 11.619], [6.4, 3.985, 6.761], [7.306, 9.234, 12.546], [2.058, 1.599, 11.766], [7.794, 8.825, 15.968], [7.18, 6.887, 5.908], [9.618, 8.591, 7.267], [5.189, 3.963, 12.392], [2.889, 2.609, 8.277], [0.596, 9.6, 9.858], [0.253, 4.777, 10.349], [8.028, 3.746, 9.387], [6.654, 5.325, 5.819], [9.227, 4.781, 9.749], [2.307, 5.9, 5.558], [6.117, 7.909, 5.178], [3.86, 4.237, 11.495], [0.992, 3.598, 6.751], [4.183, 4.162, 9.912], [8.722, 7.001, 5.349], [9.594, 3.516, 18.968], [6.251, 1.048, 8.325], [8.091, 9.01, 7.631], [0.993, -0.007, 15.842], [3.432, 8.661, 8.203], [3.486, 7.725, 9.564], [2.3, 8.222, 11.705], [0.709, 1.144, 8.199], [8.381, 2.093, 9.378], [4.889, 4.062, 7.331], [-0.151, -0.265, 14.763], [2.571, 5.163, 8.032], [4.986, 8.916, 5.803], [1.151, 6.198, 10.2], [1.556, 0.143, 9.163], [0.41, 9.503, 13.441], [0.806, 8.001, 5.311], [0.138, 6.085, 6.976], [6.625, 2.439, 6.18], [7.214, 5.226, 17.71], [6.789, 0.604, 10.927], [6.928, 5.877, 12.167], [2.311, 1.043, 10.29], [6.879, 3.859, 10.492], [4.682, 5.367, 15.73], [2.778, 10.134, 8.196], [3.264, 9.36, 12.518], [1.266, 2.675, 8.086], [3.678, 4.028, 8.397], [6.469, 0.862, 6.7], [6.232, 5.223, 15.261], [6.108, 10.311, 12.24], [9.416, 1.064, 14.332], [7.447, 4.266, 7.96], [7.717, 10.283, 6.644], [4.834, 8.659, 7.409], [3.55, 8.438, 5.116], [7.364, 0.792, 9.446], [1.484, 5.181, 6.806], [7.299, 7.582, 7.394], [2.865, 3.017, 12.0], [8.048, 9.79, 9.11], [7.252, 7.61, 15.057], [5.354, 0.035, 5.775], [2.777, 0.442, 12.71], [2.321, 7.546, 5.738], [0.482, 1.695, 12.127], [7.062, 1.746, 17.836], [3.019, 3.523, 23.304], [5.464, 7.017, 23.352], [7.243, -0.136, 19.555], [5.784, 5.266, 21.54], [6.901, 0.018, 21.82], [9.237, 9.146, 15.315], [3.063, 5.262, 21.344], [9.788, 0.105, 19.514], [-0.4, 8.823, 17.791], [8.318, 8.765, 21.343], [6.902, 3.517, 21.826], [8.272, 7.018, 23.3], [3.018, 0.018, 23.295], [1.653, 7.015, 21.821], [5.459, 0.013, 23.345], [8.17, 5.404, 15.755], [4.431, 6.916, 19.41], [1.439, 7.464, 15.78], [5.47, 0.239, 17.536], [7.126, 7.036, 19.668], [8.266, 0.02, 23.296], [4.892, 8.71, 17.7], [8.666, 8.797, 19.267], [9.566, 5.265, 22.929], [4.455, 3.613, 19.474], [1.653, 3.517, 21.826], [4.318, 8.763, 22.923], [5.783, 1.768, 21.537], [0.538, 8.766, 21.542], [5.868, 3.468, 18.08], [4.416, 0.13, 19.278], [5.463, 3.512, 23.355], [7.602, 8.208, 17.479], [8.312, 1.771, 21.343], [4.315, 5.264, 22.931], [1.649, 0.017, 21.824], [3.062, 1.773, 21.345], [8.644, 5.25, 19.224], [6.904, 7.015, 21.825], [3.148, 1.881, 19.225], [0.534, 5.265, 21.534], [9.526, 1.379, 17.284], [3.177, 8.671, 13.948], [1.923, 7.082, 19.636], [8.564, 1.694, 19.223], [8.27, 3.523, 23.301], [3.066, 8.763, 21.339], [0.532, 1.766, 21.534], [1.945, -0.004, 19.689], [6.208, 2.569, 15.73], [1.948, 3.56, 19.731], [9.729, 6.936, 19.428], [0.691, 0.059, 17.942], [4.164, -0.034, 15.978], [9.565, 8.765, 22.93], [3.127, 5.218, 19.233], [0.214, 7.013, 23.351], [0.209, 0.017, 23.353], [4.315, 1.766, 22.93], [4.471, 2.027, 17.578], [0.213, 3.513, 23.352], [7.143, 3.527, 19.695], [3.022, 7.016, 23.294], [3.422, 8.818, 19.328], [9.564, 1.766, 22.928], [5.888, 6.956, 18.082], [7.931, 3.49, 12.895], [3.241, 8.612, 15.936], [5.789, 8.764, 21.532], [8.312, 5.268, 21.343], [5.777, 0.87, 13.358], [9.54, 7.701, 12.079], [9.69, 5.723, 17.146], [0.859, 3.535, 14.599], [0.192, 4.514, 11.937], [1.809, 1.761, 17.748], [4.254, 2.031, 14.674], [7.902, 7.291, 13.065], [0.847, 7.076, 13.613], [0.726, 7.083, 17.821], [4.725, 5.157, 17.442], [4.364, 6.963, 15.816], [9.229, 6.087, 14.188], [7.961, 1.706, 15.841], [3.72, 4.292, 15.09], [1.892, 5.355, 17.673], [8.854, 3.549, 15.541], [10.0, 3.149, 13.363], [9.629, 9.913, 11.546], [2.206, 8.886, 17.727], [7.025, -0.248, 16.058], [0.536, 3.548, 16.946]]}, "notes_on_the_results": {"known_limit": "Where our DFT code holds a lanthanide's 4f shell in the core, it uses pslibrary's PAW files with an added f projector. That projector was set by agreement with VASP, so a repeat in VASP isn't wholly independent. "}, "run_times": ["melt and quench of 2 cells with the learned potential PET-MAD, 64 runs (166 atoms): 2,256 to 5,454 s each on 4 vCPUs (AMD EPYC, Intel Xeon).", "r²SCAN relaxation in our DFT code, 128 runs (166 atoms): 138 to 1,035 s each on 16 vCPUs (AMD EPYC, Intel Xeon).", "HSE06 single point in our DFT code, 4 runs (166 atoms): 427 to 1,024 s each on 16 vCPUs (AMD EPYC, Intel Xeon)."]}